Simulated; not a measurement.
{"formula": "Sr6Au2In", "space_group": "Immm", "property": "plasma frequency and Fermi velocity", "method": {"name": "r²SCAN", "program": "The DFT code and BoltzTraP2 26.3.1", "known_error": "In our tests on 28 metals, its plasma frequencies missed the measured ones by 13% in the median and were mostly too high, most of all in the magnets Fe and FeSn, at 1.7 and 2.6 times the measured."}, "notes": ["BoltzTraP2 interpolated the bands from 2744 irreducible k-points. The sums over the Fermi surface are at 300 K, without spin–orbit coupling. The plasma frequency is Drude's, unscreened. All electrons are taken to have one mean free path λ, which isn't calculated. Correlations that make electrons heavier are left out."], "structure": {"cell": {"a": 10.337, "b": 11.069, "c": 11.677}, "sites": [["Sr", "8l", 0, 0.3132, 0.2434], ["Sr", "8m", 0.1869, 0, 0.1607], ["Sr", "8n", 0.2848, 0.3243, 0], ["Au", "4g", 0, 0.1793, 0], ["Au", "4i", 0, 0, 0.3737], ["In", "2b", 0, 0.5, 0.5], ["In", "2d", 0.5, 0, 0.5]], "relaxed_in": "r²SCAN", "starting_structure": "a calculated one from the Alexandria database"}, "values": {"plasma_frequency_eV": 1.7, "rms_fermi_velocity_1e5_m_per_s": 2.46, "resistivity_times_mean_free_path_1e-16_ohm_m2": 47.0, "lowest_plasma_frequency_eV": 1.32, "highest_plasma_frequency_eV": 2.11, "resistivity_times_mean_free_path_along_best_axis_1e-16_ohm_m2": 35.1, "resistivity_times_mean_free_path_along_worst_axis_1e-16_ohm_m2": 64.0}, "ground_state": {"method": "r²SCAN", "program": "dft", "energy_above_hull_meV_per_atom": 31, "magnetic_order": "none"}, "notes_on_the_results": {"notes": ["The plasma frequency is 2.11 eV along b, 1.56 along c and 1.32 along a, with a root mean square of 1.70. On their own k-mesh, these sums have 0.67 states per eV and atom at the Fermi level.", "The resistivity times λ is 35.1 × 10⁻¹⁶ Ω m² along b, 50.8 along c and 64.0 along a, with a harmonic mean of 47.0."]}, "run_times": {"this_property": ["r²SCAN single point with band energies, 13 runs (18 atoms, 72 k-points): from 15 s (bands at 25 k-points) to 2.5 min (bands at 1,000 k-points) on 16 vCPUs, summing to 17 min.", "BoltzTraP2, band interpolation and Boltzmann transport, 6 runs (18 atoms): from 3 s (10 bands, 25 irreducible k-points) to 41 s (11 bands, 2,744 irreducible k-points) on 4 vCPUs (Intel Xeon), summing to 62 s.", "Together these used 4.6 vCPU-hours."]}}